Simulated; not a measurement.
{"formula": "Ca3SbBO3", "space_group": "P6_3/mmc", "property": "point defect", "of": {"defect": "Sb on O's site"}, "method": {"name": "HSE06 supercell at one k-point, with the atoms held where r²SCAN left them after a search in PBEsol, and corrected for its size", "program": "VASP 6.6.1, with our DFT code for the band gap and the permittivities, and pydefect 0.10.1 for the correction"}, "notes": ["Charges from +3 to −1 were calculated, in a supercell of 64 atoms whose images lie 10.3 Å apart. There, at one mean-value k-point, away from Γ, VASP relaxed 16 defect structures with PBEsol, and then, with r²SCAN, the best at each charge that the defect held. A relaxation stops, often at its first step in the second functional, once it is predicted to gain under 4 meV more in the first or 8 meV in the second, and that gain is counted. One that runs out of steps may have up to 50 meV left. The size correction (after Kumagai and Oba) uses a static permittivity of 10.0 to 13.8 by axis.", "The remaining notes are on the crystal's structure and ground state.", "The gap in r²SCAN is typically 20 to 30% too narrow, by our tests.", "With spin–orbit coupling a gap in r²SCAN is usually too narrow, so it needn't be nearer the real one than the gap without."], "caution": "Some of these results are doubtful; see the notes after them.", "values": {"host_band_gap_eV": 2.89, "stable_charges": [3, 2, 1, -1], "further_charges_may_be_stable": true, "transition_levels": [{"charges": "+3/+2", "above_valence_band_eV": 0.14, "below_conduction_band_eV": 2.75}, {"charges": "+2/+1", "above_valence_band_eV": 0.47, "below_conduction_band_eV": 2.42}, {"charges": "+1/-1", "above_valence_band_eV": 2.12, "below_conduction_band_eV": 0.78}]}, "structure": {"cell": {"a": 5.132, "c": 12.781}, "sites": [["Ca", "2b", 0, 0, 0.25], ["Ca", "4f", "1/3", "2/3", 0.6135], ["Sb", "2a", 0, 0, 0], ["B", "2c", "1/3", "2/3", 0.25], ["O", "6h", 0.4879, 0.9758, 0.25]], "relaxed_in": "r²SCAN", "starting_structure": "a calculated one, made by putting other elements into a structure from the Materials Project or the Crystallography Open Database and relaxing it with the learned potential PET-OMat"}, "ground_state": {"method": "r²SCAN", "program": "our DFT code", "energy_above_hull_meV_per_atom": 0, "magnetic_order": "none"}, "notes_on_the_results": {"notes": ["VASP then ran HSE06 on five of the defect's structures and on the perfect cell, with the atoms held. Those are the states that were stable in r²SCAN or might become so, and the hybrid hasn't tested any other charge. The valence-band top is the perfect cell's highest level, moved by r²SCAN's step from its k-point to the true top, and the gap of 2.9 eV is HSE06's by our DFT code. These values leave out spin–orbit coupling, which narrows the ground state's gap by 0.16 eV.", "As the Fermi level rises through the gap, the defect's charge goes from +3 to +2, then +1, then −1. (+3/+2) lies 0.14 eV above the valence-band top and 2.75 eV below the conduction-band bottom. (+2/+1) lies 0.47 eV above the valence-band top and 2.42 eV below the conduction-band bottom. (+1/−1) lies 2.12 eV above the valence-band top and 0.78 eV below the conduction-band bottom. It takes more than one electron at once, but there the charge 0 lies 0.07 eV higher, so near that a negative U isn't shown.", "Counting from the valence-band top, the study from r²SCAN's energies, in the same gap, has (+3/+2) at 0.07 eV; (+2/+1) at 0.46 eV; (+1/−1) at 2.02 eV. Not all of that study's levels are settled.", "At a charge of −1, it has 1 B at 2.13 Å and 4 Ca at 2.80 to 3.05 Å, where O had 1 B at 1.37 Å and 2 Ca at 2.36 to 2.57 Å, and lies 1.8 Å off the site, and one O atom has moved 0.8 Å away from the defect's site. At a charge of +1, it has 1 B at 2.25 Å and 2 Ca at 2.81 to 2.89 Å, where O had 1 B at 1.37 Å and 1 Ca at 2.36 Å, and lies 2.2 Å off the site, and one Ca atom has moved 0.8 Å away from the defect's site. At a charge of +2, with one unpaired electron and 69% of the atoms' spin on three Sb, it has 1 B at 2.24 Å and 2 Ca at 2.86 Å, where O had 1 B at 1.37 Å and 1 Ca at 2.36 Å, and lies 2.3 Å off the site. At a charge of +3, it has 1 B at 2.27 Å and 2 Ca at 2.84 to 2.96 Å, where O had 1 B at 1.37 Å and 1 Ca at 2.36 Å, and lies 2.4 Å off the site.", "That near the valence-band top, and at so high a charge, (+3/+2) may not lie in the gap at all, given the error of the correction for the cell's size.", "At a charge of +1, +2 and +3 it has moved so far that it is really an interstitial beside a vacancy. Only the nearest neighbours are listed, so longer bonds may be left out.", "In the study in r²SCAN, the last hole at a charge of +3 is bound hardly more deeply, if at all, than one that traps itself in the perfect crystal, which gains perhaps 0.22 eV with its self-interaction avoided. So it may belong or pass to the host, and that charge may not be stable. HSE06 often makes so wide a gap too narrow, by a few tenths of an eV or, in the widest, by over 2 eV, so levels may lie further from one edge or both than is given, and one just inside the true gap may be missed."], "on_the_method": {"known_error": "This sort of defect wasn't checked systematically, but donors' levels deeper than 0.1 eV were 0.3 eV from measured ones on average, and anion vacancies' 0.5 eV."}}, "run_times": {"this_property": ["Our DFT code, r²SCAN single point (16 atoms, 50 k-points): 10 s on 4 vCPUs (Intel Xeon).", "Our DFT code, HSE06 single point with band energies (16 atoms, 50 k-points, bands at 1 k-point): 49 s on 16 vCPUs (Intel Xeon).", "Our DFT code, r²SCAN single point with band energies (16 atoms, 108 k-points, bands at 4 k-points): 16 s on 4 vCPUs (Intel Xeon).", "Our DFT code, r²SCAN DFPT Γ-point phonons, permittivity and Born charges with their ground state (16 atoms, 81 k-points, further k-points of its own for the field's response): 46 s on 16 vCPUs (AMD EPYC).", "pydefect, finite-size charge corrections, 22 runs: 2 to 3 s each on 4 vCPUs (Intel Xeon), summing to 50 s.", "Its runs, timed or not, include those on the perfect crystal, and the semilocal search for the defect's structures."]}}